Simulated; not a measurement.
{"step": "Ni(Me-amd)2* + H* → Ni(Me-amd)* + HMe-amd*", "abbreviations": {"HMe-amd": "N,N'-dimethylacetamidine, C4H10N2", "Me-amd": "N,N'-dimethylacetamidinate, C4H9N2"}, "face": "Ni₂Al₃(10-11)", "about": "Part of a network of reactions for the thermal atomic layer deposition of Ni2Al3 on itself. The slab was cut from the crystal at rev-vdW-DF2's lattice (a = 4.023, c = 4.895 Å), and is 8.5 Å thick, with its lowest 56% of atoms held and Al outermost. In rev-vdW-DF2 it had the lowest surface energy of 27 endings of 9 low-index faces that aren't polar, each in its smallest cell, at chemical potentials midway between those of the film's equilibria with its two neighbouring solids. In rev-vdW-DF2's tests of this slab with Cl, CO and an adatom, a finer k-mesh than the energies' moved an energy of adsorption by up to 0.01 eV (0.9%), a wider cell (where the site was the same) by 0.01 eV (0.9%), and more held layers by 0.04 eV (2.9%), where the percentages are of those energies' mean size.", "method": "Plane-wave PAW DFT in our DFT code. rev-vdW-DF2 made the structures and vibrations, from starts that learned potentials proposed, and r²SCAN+rVV10, optB88-vdW and RPBE are single points on those structures. optB88-vdW is close kin to rev-vdW-DF2, so their agreement shows little, and RPBE has no dispersion, so it binds large fragments too weakly. A star marks what is adsorbed. Each fragment is alone in its cell on a clean face, where a film that grows is crowded and rough. Energies are electronic, with no zero-point energy unless they say so. The slab is Al96Ni48, with its lowest 80 atoms held, in a cell of 1.93 nm² by 27.5 Å, with a dipole correction. Its k-mesh is 2×2 shifted for structures and 3×3 for energies, which are extrapolated from a Gaussian smearing of 0.2 eV. Each energy had a search for lower electronic states. rev-vdW-DF2's also tested for a magnet, and the other methods have spin only where it found one. Wavenumbers are with the slab held still, so by the reduced mass the stretch of a bond to one of its atoms is too low, by up to about half where that atom is much the lighter. Reactants and products are each at their lowest found, and apart, from runs that aren't among those timed here. For a metal complex that any cycle doses, a whole silane, H2, O2, O3 and N2O, that is only among the forms in which it lands from the gas. Atoms count as bonded within 1.22 times the sum of their covalent radii plus 0.1 Å, and hollows of different stacking aren't told apart.", "search": "The learned potential PET-MAD began 64 scans, and refined the lowest. Another learned potential climbed from 32 copies of the lowest tops. A second search began from a low pose of Ni(Me-amd)2* that DFT had relaxed. DFT tried 4 of the lowest paths, and a lower one may exist. Moves between sites and conformers are taken to be faster than the step. One calculator jumped between all these structures, which is the likely cause of any warning on its trajectory's energy.", "known_errors": ["Against 15 barriers of small molecules on Ru, Rh, Ir and NiAl, derived from measurements (three are those of functionals that match molecular beams, one of them RPBE), the mean absolute error was 0.41 eV (46% of the mean size) in rev-vdW-DF2, 0.50 (55%) in r²SCAN+rVV10, 0.35 (39%) in optB88-vdW and 0.16 (18%) in RPBE. On average rev-vdW-DF2 put the 7 from the gas 0.56 eV (77%) too low, the 5 splittings on the surface 0.29 eV (31%) too low and the 3 recombinations 0.28 eV (22%) too high. In rev-vdW-DF2, 29 differences between them of over 0.2 eV (0.87 on average) were 58% off, and 86% had the right sign. So rev-vdW-DF2 missed our pass mark (0.2 eV and 25%, with differences under 50% off and 85% right in sign). RPBE met it. Trends between faces are barely tested. No measured case had a halogen, a precursor or a large ligand, or was on Mo or a silicide.", "In all 26 whole reactions that were checked against tabulated enthalpies (of metal halides, carbonyls and RuO₄), all four methods put the way from the gaseous precursor to the film too far uphill, by a mean 1.6 to 1.9 eV a molecule (47% to 57% of the mean size). Their spread doesn't show this error, and how it's shared among the steps is unknown.", "A random 162 steps were searched again on PET-MAD alone, about three times as hard and from another seed. In rev-vdW-DF2 its top was over 0.1 eV lower (about 14% of a typical barrier) in 24, and that much higher in 11. Only 10 of the lower ones were converged saddles that lead to the products, and those were at most 0.5 eV lower.", "As a test of the program alone, VASP made r²SCAN+rVV10 single points on the same structures for 1099 steps of smaller fragments without spin. Its barriers differed from our DFT code's by a mean 0.004 eV (0.6% of their mean size), and by at most 0.03."], "outcome": "The top is a saddle that was converged on DFT's forces, with a negative curvature along its mode. DFT relaxations from its two sides gave the structures before and after it. Those could stop at 0.05 eV/Å, so either may be a shelf and no true minimum. It's the highest point of a path of several stages, not all of which DFT followed.", "top_above_the_reactants_eV": {"rev-vdW-DF2": 1.47, "r²SCAN+rVV10": 1.59, "optB88-vdW": 1.54, "RPBE": 1.74, "range": "0.27 eV, 17% of their mean size (0.12 eV without RPBE)"}, "reaction_energy_eV": {"rev-vdW-DF2": -0.62, "r²SCAN+rVV10": -0.59, "optB88-vdW": -0.59, "RPBE": -0.69, "range": "0.10 eV, 16% of their mean size (0.03 eV without RPBE)", "signs": "agree"}, "rates": {"about": "By transition-state theory, at kT/h over the highest in free energy of the top and the two sides, with no tunnelling, diffusion or count of equivalent paths. Where two fragments meet, a constant is per site, and is to be multiplied by both coverages. The adsorbate's atoms vibrate harmonically on a rigid slab, with imaginary modes and those under 50 cm⁻¹ raised to that, which understates the entropy of what is loosely bound.", "°C": [200, 300, 400], "forward": {"rev-vdW-DF2_zero_point_change_to_the_top_eV": -0.06, "rev-vdW-DF2_prefactor_over_the_top_at_300_°C_per_s": "1.3e+12", "log10_rate_constant_per_s": {"rev-vdW-DF2": [-2.9, -0.3, 1.6], "r²SCAN+rVV10": [-4.2, -1.4, 0.7], "optB88-vdW": [-3.7, -0.9, 1.0], "RPBE": [-5.9, -2.7, -0.5], "range": [3.0, 2.4, 2.1], "range_without_RPBE": [1.3, 1.1, 0.9]}}, "backward": {"rev-vdW-DF2_zero_point_change_to_the_top_eV": -0.23, "rev-vdW-DF2_prefactor_over_the_top_at_300_°C_per_s": "1.4e+13", "log10_rate_constant_per_s": {"rev-vdW-DF2": [-6.7, -3.2, -0.7], "r²SCAN+rVV10": [-7.6, -3.9, -1.3], "optB88-vdW": [-7.2, -3.6, -1.0], "RPBE": [-10.4, -6.2, -3.3], "range": [3.7, 3.0, 2.6], "range_without_RPBE": [0.9, 0.7, 0.6]}}}, "in_rev-vdW-DF2": {"apart": {"Ni(Me-amd)2*": "Ni to 4 Al; N to 2 Al; N to 1 Al (×2)", "H*": "H to 1 Al", "Ni(Me-amd)*": "Ni to 4 Al; N to 1 Al (×2)", "HMe-amd*": "N to 2 Al; C to 1 Al; N to 1 Al"}, "along_the_path": {"before": {"eV_against_the_top_on_the_structures_mesh": -0.96, "parting_Ni1–N12_Å": 1.98, "forming_N12–H32_Å": 2.75, "bonded": "Ni to 4 Al; N to 2 Al; C to 1 Al; N to 1 Al (×3); H to 2 Al"}, "top": {"eV_against_the_top_on_the_structures_mesh": 0.0, "parting_Ni1–N12_Å": 1.99, "forming_N12–H32_Å": 1.53, "bonded": "Ni to 4 Al; N to 2 Al; C to 1 Al; N to 1 Al (×3); H to 1 Al"}, "after": {"eV_against_the_top_on_the_structures_mesh": -1.12, "parting_Ni1–N12_Å": 2.11, "forming_N12–H32_Å": 1.03, "bonded": "Ni to 4 Al; N to 2 Al; C to 1 Al; N to 1 Al (×2)"}}, "at_the_top": {"bonds_to_the_slab_Å": {"Ni1–Al(s)": [2.31, 2.34, 2.5, 2.54], "N6–Al(s)": [1.96, 2.11], "C7–Al(s)": [2.14], "N12–Al(s)": [2.45], "N21–Al(s)": [1.99], "N27–Al(s)": [2.04], "H32–Al(s)": [1.88]}, "own_bonds_Å": {"C2–N6": 1.48, "N6–C7": 1.51, "C7–C8": 1.53, "Ni1–N12": 1.99, "C7–N12": 1.49, "N12–C13": 1.47, "C17–N21": 1.47, "Ni1–C22": 2.34, "N21–C22": 1.36, "C22–C23": 1.51, "Ni1–N27": 2.1, "C22–N27": 1.36, "N27–C28": 1.47}, "bader_charge_e": -4.13, "bader_charges_e": {"Ni1": -0.93, "C2": 0.3, "N6": -1.44, "C7": 0.03, "C8": 0.02, "N12": -0.97, "C13": 0.32, "C17": 0.32, "N21": -1.31, "C22": 0.87, "C23": 0.02, "N27": -1.28, "C28": 0.31}, "work_function_eV": {"clean": 3.88, "with_it": 3.06}, "largest_move_of_a_slab_atom_Å": 0.42, "wavenumbers_cm-1": "1159i 27 74 89 104 108 113 123 137 150 159 179 190 194 209 219 229 242 255 257 265 273 295 298 344 348 351 360 398 426 493 502 512 537 598 649 719 774 779 883 943 993 998 1015 1019 1038 1050 1060 1074 1086 1087 1097 1098 1122 1130 1131 1157 1248 1330 1343 1347 1356 1375 1383 1399 1409 1419 1422 1425 1426 1430 1433 1439 1440 1448 1455 1458 1460 2888 2888 2891 2903 2904 2943 2945 2949 2956 2960 2967 2970 2976 2984 2992 2999 3020 3061", "structure_Å": "Ni1 0.00 0.00 1.52; C2 3.02 -1.39 2.81; H3 3.93 -1.24 3.42; H4 3.01 -2.44 2.50; H5 2.13 -1.20 3.44; N6 3.00 -0.53 1.61; C7 2.86 0.95 1.91; C8 3.76 1.37 3.06; H9 3.48 0.94 4.04; H10 3.79 2.46 3.17; H11 4.79 1.05 2.84; N12 1.41 1.28 2.11; C13 1.05 2.09 3.28; H14 1.12 1.51 4.21; H15 0.00 2.42 3.15; H16 1.67 3.00 3.37; C17 -2.73 1.83 2.94; H18 -3.80 1.73 3.18; H19 -2.63 2.75 2.34; H20 -2.17 1.98 3.88; N21 -2.24 0.70 2.16; C22 -1.89 -0.42 2.84; C23 -2.22 -0.53 4.31; H24 -2.32 -1.58 4.61; H25 -3.17 -0.03 4.52; H26 -1.45 -0.06 4.94; N27 -1.33 -1.48 2.18; C28 -0.85 -2.60 2.99; H29 -0.30 -2.26 3.88; H30 -0.16 -3.19 2.37; H31 -1.68 -3.26 3.29; H32 1.27 2.46 1.15; Al(s) -1.25 -1.67 0.14; Al(s) 0.71 1.32 -0.24; Al(s) -1.97 0.90 0.19; Al(s) 1.56 -1.16 0.21; Al(s) 4.23 -0.82 0.11; Al(s) 3.45 1.94 0.11"}}, "notes": ["Whatever has over nine atoms other than H is in a wider cell than the rest. Each energy is taken against its own cell's clean slab."], "run_times": ["a search for a fragment's poses with the learned potential PET-MAD (175 atoms): 3,029 s on 16 vCPUs (AMD EPYC).", "a search for a step's saddles with the learned potential PET-MAD, 2 runs (176 atoms): 8,727 to 9,031 s each on 16 vCPUs (AMD EPYC, Intel Xeon).", "rev-vdW-DF2 search for a saddle and its ends in our DFT code, with the learned potential PET-MAD choosing the steps, 4 runs (176 atoms): 460 to 4,453 s each on 16 vCPUs (AMD EPYC).", "rev-vdW-DF2 relaxation of a slab in our DFT code (144 atoms): 128 s on 16 vCPUs (Intel Xeon).", "rev-vdW-DF2 single point on a slab in our DFT code, with a search for lower electronic states, 2 runs (144 atoms): 99 to 707 s each on 16 vCPUs (AMD EPYC, Intel Xeon).", "r²SCAN+rVV10 single point on a slab in our DFT code, with a search for lower electronic states, 2 runs (144 to 176 atoms): 380 to 536 s each on 16 vCPUs (Intel Xeon).", "optB88-vdW single point on a slab in our DFT code, with a search for lower electronic states, 2 runs (144 to 176 atoms): 102 to 306 s each on 16 vCPUs (AMD EPYC, Intel Xeon).", "RPBE single point on a slab in our DFT code, with a search for lower electronic states, 2 runs (144 to 176 atoms): 76 to 264 s each on 16 vCPUs (AMD EPYC, Intel Xeon).", "searches for saddles and their ends with a learned potential, and not DFT (176 atoms): 33 s on one shared H100.", "a run of our DFT code that needed more memory (176 atoms): 400 s on 16 vCPUs (AMD EPYC).", "rev-vdW-DF2 single point on a slab in our DFT code, with a search for lower electronic states (176 atoms): 255 s on 32 vCPUs (AMD EPYC).", "rev-vdW-DF2 force constants of an adsorbate by finite differences in our DFT code, 6 runs (176 atoms): 1,400 to 4,961 s each on 16 vCPUs (AMD EPYC, Intel Xeon)."]}